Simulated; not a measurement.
{"material": "Ti₂AlN on Ge(001)", "family": "metallic compounds on silicon and germanium", "design": {"semiconductor": "Ge", "face": "(001)", "contact": "Ti2AlN"}, "name": "Ti₂AlN on Ge(001)", "semiconductor": "Ge", "semiconductor_face": "(001)", "contact": "Ti2AlN", "contact_structure": "MAX phase", "contact_space_group": "P6_3/mmc", "spin": "none, so any magnetic order is left out", "terminating_element": null, "segregated_element": null, "method": "Periodic cells of alternating semiconductor and contact, each with two interfaces and its own orientation of the contact, which takes the strain. The learned potential PET-MAD chose each cell's endings and arrangement. Our DFT code then relaxed all but the semiconductor's middle in r²SCAN (PAW, 480 eV). A barrier joins r²SCAN's Fermi level to the bulk's HSE06 band edges through the electrostatic potential in that middle, with spin–orbit coupling in the valence edge. It and the interface energy are means of the cell's two interfaces. The interface energy is against the bulk semiconductor and the strained contact, whose strain energy is the learned potential's, at the chemical potentials given, and against the pure element for any added atoms. A relaxation has settled once its forces are under 0.12 eV/Å and the next step promises under 0.03 eV, or once they are under 0.35 eV/Å and two steps have gained under 0.03 eV.", "check_against_measurements": {"summary": "This method failed its comparison with measurements on such contacts. Against published barriers of 12 compound contacts on Si and Ge, half of them sputtered nitrides and most with one reading, it was 0.30 eV off (root mean square). The difference between two contacts was 0.36 eV off, which is worse than the 0.26 eV of predicting none, and had the right sign in only 7 of 18 pairs that differ by 0.2 eV or more. Three of the nitrides, including the worst miss, had an amorphous layer at the interface, which the calculation lacks, but it fails without them too. SiGe and interface energies are unchecked. So these values are this method's, and aren't known to be a real contact's.", "properties": {}}, "known_limit": "In the comparison with measurements, six of the seven contacts on Ge whose electron barriers were calculated under 0.35 eV measure 0.49 to 0.60 eV. So a low calculated electron barrier on Ge, or a high one for holes, is probably not a real contact's.", "notes": ["a negative interface energy may mean that the two crystals gain by reacting, or may come from a free chemical potential's being put in the middle of its range. The barrier is that of the arrangements found, and another search could give a different one", "every interface is clean and at 0 K; the search lets the outer 3 to 4 Å of each crystal mix, which for a reactive metal can take up most or all of the contact, as that may be only 11 Å thick", "the search is short and can miss the lowest arrangement, and the barriers have no image lowering or band bending", "the k-mesh is shifted to leave out the zone's centre, so states at a band's very edge aren't sampled; a negative barrier means that the Fermi level lies in the band, and its size is rough", "VASP supplied the band edges' small steps from the k-mesh to the true extrema, and the spin–orbit shift"], "electron_barrier_eV": 0.48, "hole_barrier_eV": 0.17, "hse06_band_gap_eV": 0.65, "interface_energy_J_per_m2": -0.3, "values_are": "means over the cells", "cells_without_a_result": 0, "barrier_standard_error_eV": 0.1, "barrier_standard_error_is": "from the 0.14 eV by which such a contact's cells usually scatter", "chemical_potentials_against_the_elements_eV": {"Ge": 0.0, "Ti": -0.86, "Al": -1.73, "N": -1.73}, "cells": [{"contact_face": "(0001)", "contact_strains_percent": [0.9, -2.9], "area_angstrom2": 112.7, "formula": "Al30Ge105N45Ti91", "electron_barrier_eV": 0.49, "hole_barrier_eV": 0.16, "interface_energy_J_per_m2": -0.3, "rough_electron_barriers_at_the_semiconductors_upper_and_lower_faces_from_the_field_in_its_middle_eV": [0.41, 0.58], "depth_of_the_deepest_atom_whose_bonding_differs_from_the_bulks_angstrom": 5.5, "k_mesh": [4, 2, 1], "largest_force_eV_per_angstrom": 0.115, "relaxation_settled": true, "thickest_mixed_layer_angstrom": 0.6, "contact_atoms": 166, "contact_atoms_over_3.6_angstrom_from_the_semiconductors": 118, "structure_from_the_learned_potential": {"lattice_angstrom": [[4.013, 8.027, 0.0], [-12.04, 4.013, 0.0], [-2.552, -0.27, 39.028]], "species": ["Ti", "Ti", "Ti", "Ti", "Ti", "Ti", "Ti", "Ti", "Ti", "Ti", "Ti", "Ti", "Ti", "Ti", "Ti", "N", "N", "N", "N", "N", "N", "N", "N", "N", "N", "N", "N", "N", "N", "N", "Ti", "Ti", "Ti", "Ti", "Ti", "Ti", "Ti", "Ti", "Ti", "Ti", "Ti", "Ti", "Ti", "Ti", "Ti", "Ge", "Ge", "Ge", "Ge", "Ge", "Ge", "Ge", "Ge", "Ge", "Ge", "Ge", "Ge", "Ge", "Ge", "Ge", "Ge", "Ge", "Ge", "Ge", "Ge", "Ge", "Ge", "Ge", "Ge", "Ge", "Ge", "Ge", "Ge", "Ge", "Ge", "Ge", "Ge", "Ge", "Ge", "Ge", "Ge", "Ge", "Ge", "Ge", "Ge", "Ge", "Ge", "Ge", "Ge", "Ge", "Ge", "Ge", "Ge", "Ge", "Ge", "Ge", "Ge", "Ge", "Ge", "Ge", "Ge", "Ge", "Ge", "Ge", "Ge", "Ge", "Ge", "Ge", "Ge", "Ge", "Ge", "Ge", "Ge", "Ge", "Ge", "Ge", "Ge", "Ge", "Ge", "Ge", "Ge", "Ge", "Ge", "Ge", "Ge", "Ge", "Ge", "Ge", "Ge", "Ge", "Ge", "Ge", "Ge", "Ge", "Ge", "Ge", "Ge", "Ge", "Ti", "Ge", "Ge", "Ge", "Ge", "Ge", "Ge", "Ge", "Ge", "Ge", "Ge", "Ge", "Ge", "Ti", "Ti", "Ti", "Ti", "Ti", "Ti", "Ti", "Ti", "Ti", "Ti", "Ti", "Ti", "Ti", "Ti", "Ti", "N", "N", "N", "N", "N", "N", "N", "N", "N", "N", "N", "N", "N", "N", "N", "Ti", "Ti", "Ti", "Ti", "Ti", "Ti", "Ti", "Ti", "Ti", "Ti", "Ti", "Ti", "Ti", "Ti", "Ti", "Al", "Al", "Al", "Al", "Al", "Al", "Al", "Al", "Al", "Al", "Al", "Al", "Al", "Al", "Al", "Ti", "Ti", "Ti", "Ti", "Ti", "Ti", "Ti", "Ti", "Ti", "Ti", "Ti", "Ti", "Ti", "Ti", "Ti", "N", "N", "N", "N", "N", "N", "N", "N", "N", "N", "N", "N", "N", "N", "N", "Ti", "Ti", "Ti", "Ti", "Ti", "Ti", "Ti", "Ti", "Ti", "Ti", "Ti", "Ti", "Ti", "Ti", "Ti", "Al", "Al", "Al", "Al", "Al", "Al", "Al", "Al", "Al", "Al", "Al", "Al", "Al", "Al", "Al"], "cartesian_positions_angstrom": [[-1.904, 4.583, -13.692], [1.043, 4.843, -13.642], [-8.068, 9.131, -13.628], [-3.263, 1.895, -13.668], [-4.849, 4.318, -13.666], [-0.57, 7.268, -13.649], [-6.196, 1.651, -13.632], [-5.117, 9.404, -13.636], [-0.296, 2.151, -13.665], [2.377, 7.493, -13.638], [-3.514, 7.007, -13.656], [-7.799, 4.05, -13.643], [-9.405, 6.445, -13.647], [-6.454, 6.715, -13.657], [-10.741, 3.765, -13.634], [-4.756, 2.622, -12.488], [-0.488, 5.563, -12.497], [-1.822, 2.874, -12.559], [0.822, 8.229, -12.499], [-2.092, 8.012, -12.487], [-3.41, 5.29, -12.513], [-7.725, 2.35, -12.449], [2.452, 5.808, -12.418], [-7.98, 7.435, -12.482], [1.095, 3.145, -12.47], [-0.228, 0.444, -12.463], [-6.641, 10.109, -12.441], [-5.02, 7.695, -12.483], [-6.36, 5.029, -12.466], [-9.325, 4.767, -12.453], [-6.284, 3.347, -11.317], [-3.289, 3.598, -11.331], [-2.001, 6.321, -11.371], [0.934, 6.544, -11.284], [-6.512, 8.383, -11.314], [-0.462, 3.879, -11.324], [-9.523, 8.079, -11.261], [-1.779, 1.151, -11.375], [-3.632, 8.684, -11.224], [-8.151, 10.786, -11.227], [-9.218, 3.082, -11.255], [-7.893, 5.775, -11.289], [-10.871, 5.466, -11.298], [-4.924, 5.97, -11.307], [-0.692, 8.968, -11.226], [-2.205, 5.03, -9.263], [-4.79, 3.815, -9.305], [-7.68, 4.188, -9.23], [0.89, 4.884, -9.311], [-5.404, 9.618, -9.112], [-1.395, 2.396, -9.28], [-7.952, 8.668, -9.191], [-9.465, 6.162, -9.14], [-2.09, 7.854, -9.024], [1.752, 7.869, -9.015], [-5.924, 6.87, -9.114], [-10.758, 3.885, -9.148], [0.77, 4.14, -6.956], [-4.091, 8.045, -7.455], [-0.143, 8.042, -7.372], [3.723, 7.921, -7.26], [-8.698, 8.025, -6.93], [-7.373, 3.986, -6.827], [-4.852, 4.024, -6.882], [-1.886, 3.659, -7.2], [0.034, 1.935, -5.773], [0.027, 6.142, -5.709], [-8.025, 6.029, -5.651], [-8.049, 10.052, -5.666], [-4.06, 1.955, -5.769], [-4.055, 6.098, -5.75], [-3.988, 9.923, -5.72], [-6.02, 10.033, -4.257], [-10.033, 6.02, -4.257], [-6.02, 2.007, -4.257], [-6.02, 6.02, -4.257], [2.007, 6.02, -4.257], [-2.007, 2.007, -4.257], [-2.007, 6.02, -4.257], [-10.033, 4.013, -2.838], [-10.033, 8.027, -2.838], [-6.02, 4.013, -2.838], [-6.02, 8.027, -2.838], [2.007, 8.027, -2.838], [-2.007, 4.013, -2.838], [-2.007, 8.027, -2.838], [-4.013, 8.027, -1.419], [-8.027, 4.013, -1.419], [0.0, 8.027, -1.419], [-4.013, 4.013, -1.419], [-8.027, 8.027, -1.419], [0.0, 0.0, -1.419], [0.0, 4.013, -1.419], [-4.013, 10.033, 0.0], [-8.027, 6.02, 0.0], [-4.013, 2.007, 0.0], [-4.013, 6.02, 0.0], [-8.027, 10.033, 0.0], [0.0, 2.007, 0.0], [0.0, 6.02, 0.0], [-2.007, 6.02, 1.419], [-6.02, 2.007, 1.419], [2.007, 6.02, 1.419], [-2.007, 2.007, 1.419], [-6.02, 6.02, 1.419], [-6.02, 10.033, 1.419], [-10.033, 6.02, 1.419], [-2.007, 8.027, 2.838], [-6.02, 4.013, 2.838], [2.007, 8.027, 2.838], [-2.007, 4.013, 2.838], [-6.02, 8.027, 2.838], [-10.033, 4.013, 2.838], [-10.033, 8.027, 2.838], [0.0, 4.013, 4.257], [0.0, 8.027, 4.257], [-8.027, 8.027, 4.257], [0.0, 0.0, 4.257], [-4.013, 4.013, 4.257], [-4.013, 8.027, 4.257], [-8.027, 4.013, 4.257], [0.039, 6.075, 5.696], [-4.033, 1.999, 5.739], [-8.016, 10.071, 5.661], [0.02, 1.955, 5.676], [-3.994, 6.007, 5.712], [-4.041, 10.075, 5.711], [-7.997, 5.952, 5.714], [2.02, 6.429, 7.125], [-1.958, 6.109, 7.116], [-5.981, 5.404, 7.082], [-10.029, 5.92, 7.128], [-1.946, 1.553, 7.107], [-6.064, 10.111, 7.159], [-6.068, 2.75, 7.005], [2.107, 4.146, 8.141], [-1.806, 3.862, 7.978], [-6.103, 7.8, 8.033], [4.225, 6.67, 9.302], [0.094, 3.842, 9.572], [-4.244, 0.913, 9.447], [-1.105, 1.03, 9.546], [-6.702, 2.377, 9.421], [-1.917, 6.851, 9.536], [1.425, 6.781, 9.635], [-5.113, 10.902, 9.63], [-7.993, 7.926, 9.655], [-5.77, 4.986, 9.631], [-10.438, 5.22, 9.534], [-3.468, 3.646, 9.698], [-4.289, 7.928, 9.686], [-6.077, 6.732, 11.682], [-1.555, 4.604, 11.626], [0.095, 2.167, 11.666], [1.431, 4.892, 11.645], [-0.2, 7.282, 11.661], [-2.865, 1.872, 11.661], [-7.383, 4.013, 11.64], [2.803, 7.514, 11.733], [-7.647, 9.169, 11.827], [-4.716, 9.399, 11.806], [-10.343, 3.75, 11.719], [-8.998, 6.432, 11.687], [-5.775, 1.598, 11.734], [-4.475, 4.33, 11.848], [-3.157, 6.982, 11.8], [-0.094, 5.556, 12.815], [-1.435, 2.891, 12.822], [1.515, 3.156, 12.822], [1.238, 8.231, 12.872], [2.843, 5.829, 12.908], [0.176, 0.489, 12.901], [-4.378, 2.599, 12.898], [-7.594, 7.431, 12.924], [-1.707, 7.957, 12.916], [-3.036, 5.285, 12.924], [-8.92, 4.751, 12.874], [-6.003, 5.034, 12.942], [-6.238, 10.119, 12.962], [-4.657, 7.698, 12.978], [-7.312, 2.346, 12.914], [-0.014, 3.865, 14.013], [1.31, 6.536, 14.051], [-1.359, 1.201, 14.051], [-9.137, 8.138, 14.054], [-10.449, 5.482, 14.049], [-7.779, 10.838, 14.106], [-2.936, 3.576, 14.066], [-1.599, 6.252, 14.065], [-4.287, 0.911, 14.078], [-7.518, 5.733, 14.059], [-6.178, 8.402, 14.108], [-8.832, 3.078, 14.087], [-4.565, 6.0, 14.11], [-5.905, 3.315, 14.086], [-3.21, 8.68, 14.111], [-9.047, 6.449, 16.305], [-7.714, 9.122, 16.317], [1.387, 4.838, 16.296], [-1.532, 4.566, 16.3], [-10.371, 3.788, 16.312], [2.726, 7.525, 16.306], [-0.201, 7.243, 16.308], [-3.136, 6.975, 16.32], [-6.101, 6.708, 16.321], [0.061, 2.174, 16.293], [-2.874, 1.896, 16.308], [-5.815, 1.63, 16.321], [-4.753, 9.397, 16.323], [-4.48, 4.295, 16.319], [-7.429, 4.043, 16.317], [-7.513, 5.734, 18.555], [-6.174, 8.41, 18.552], [-9.119, 8.141, 18.551], [-0.018, 3.858, 18.55], [-8.849, 3.06, 18.553], [-7.779, 10.818, 18.548], [1.32, 6.533, 18.55], [-1.62, 6.265, 18.552], [-4.566, 5.999, 18.552], [-10.455, 5.468, 18.551], [-1.354, 1.185, 18.55], [-4.296, 0.915, 18.552], [-3.228, 8.676, 18.552], [-2.958, 3.591, 18.552], [-5.903, 3.325, 18.554], [-7.595, 7.433, 19.725], [-6.256, 10.108, 19.724], [2.842, 5.826, 19.724], [-0.099, 5.556, 19.724], [-8.933, 4.758, 19.726], [0.166, 0.476, 19.724], [1.239, 8.232, 19.724], [-1.704, 7.964, 19.723], [-4.649, 7.699, 19.724], [1.504, 3.151, 19.726], [-1.437, 2.882, 19.725], [-4.38, 2.614, 19.725], [-7.325, 2.348, 19.725], [-3.042, 5.29, 19.724], [-5.987, 5.024, 19.726], [-9.013, 6.453, 20.902], [-7.675, 9.129, 20.9], [1.424, 4.846, 20.9], [-1.517, 4.577, 20.9], [-10.351, 3.777, 20.9], [2.762, 7.52, 20.899], [-0.18, 7.251, 20.899], [-3.123, 6.986, 20.898], [-6.068, 6.721, 20.898], [0.086, 2.17, 20.901], [-2.855, 1.9, 20.9], [-5.8, 1.633, 20.899], [-4.732, 9.396, 20.897], [-4.461, 4.31, 20.9], [-7.407, 4.044, 20.899], [-7.483, 5.748, 23.133], [-6.146, 8.428, 23.139], [-9.091, 8.155, 23.142], [0.013, 3.87, 23.142], [-8.826, 3.069, 23.136], [-7.751, 10.826, 23.143], [1.348, 6.539, 23.143], [-1.594, 6.274, 23.138], [-4.538, 6.02, 23.127], [-10.428, 5.474, 23.138], [-1.324, 1.185, 23.136], [-4.271, 0.912, 23.133], [-3.211, 8.687, 23.134], [-2.923, 3.598, 23.132], [-5.883, 3.332, 23.126]]}, "structure_relaxed_in_r2scan": {"lattice_angstrom": [[4.013, 8.027, 0.0], [-12.04, 4.013, 0.0], [-2.56, -0.112, 38.983]], "species": ["Ti", "Ti", "Ti", "Ti", "Ti", "Ti", "Ti", "Ti", "Ti", "Ti", "Ti", "Ti", "Ti", "Ti", "Ti", "N", "N", "N", "N", "N", "N", "N", "N", "N", "N", "N", "N", "N", "N", "N", "Ti", "Ti", "Ti", "Ti", "Ti", "Ti", "Ti", "Ti", "Ti", "Ti", "Ti", "Ti", "Ti", "Ti", "Ti", "Ge", "Ge", "Ge", "Ge", "Ge", "Ge", "Ge", "Ge", "Ge", "Ge", "Ge", "Ge", "Ge", "Ge", "Ge", "Ge", "Ge", "Ge", "Ge", "Ge", "Ge", "Ge", "Ge", "Ge", "Ge", "Ge", "Ge", "Ge", "Ge", "Ge", "Ge", "Ge", "Ge", "Ge", "Ge", "Ge", "Ge", "Ge", "Ge", "Ge", "Ge", "Ge", "Ge", "Ge", "Ge", "Ge", "Ge", "Ge", "Ge", "Ge", "Ge", "Ge", "Ge", "Ge", "Ge", "Ge", "Ge", "Ge", "Ge", "Ge", "Ge", "Ge", "Ge", "Ge", "Ge", "Ge", "Ge", "Ge", "Ge", "Ge", "Ge", "Ge", "Ge", "Ge", "Ge", "Ge", "Ge", "Ge", "Ge", "Ge", "Ge", "Ge", "Ge", "Ge", "Ge", "Ge", "Ge", "Ge", "Ge", "Ge", "Ge", "Ge", "Ge", "Ti", "Ge", "Ge", "Ge", "Ge", "Ge", "Ge", "Ge", "Ge", "Ge", "Ge", "Ge", "Ge", "Ti", "Ti", "Ti", "Ti", "Ti", "Ti", "Ti", "Ti", "Ti", "Ti", "Ti", "Ti", "Ti", "Ti", "Ti", "N", "N", "N", "N", "N", "N", "N", "N", "N", "N", "N", "N", "N", "N", "N", "Ti", "Ti", "Ti", "Ti", "Ti", "Ti", "Ti", "Ti", "Ti", "Ti", "Ti", "Ti", "Ti", "Ti", "Ti", "Al", "Al", "Al", "Al", "Al", "Al", "Al", "Al", "Al", "Al", "Al", "Al", "Al", "Al", "Al", "Ti", "Ti", "Ti", "Ti", "Ti", "Ti", "Ti", "Ti", "Ti", "Ti", "Ti", "Ti", "Ti", "Ti", "Ti", "N", "N", "N", "N", "N", "N", "N", "N", "N", "N", "N", "N", "N", "N", "N", "Ti", "Ti", "Ti", "Ti", "Ti", "Ti", "Ti", "Ti", "Ti", "Ti", "Ti", "Ti", "Ti", "Ti", "Ti", "Al", "Al", "Al", "Al", "Al", "Al", "Al", "Al", "Al", "Al", "Al", "Al", "Al", "Al", "Al"], "cartesian_positions_angstrom": [[-1.877, 4.41, -13.662], [1.056, 4.673, -13.611], [-8.047, 8.956, -13.606], [-3.236, 1.734, -13.632], [-4.827, 4.147, -13.632], [-0.544, 7.096, -13.631], [-6.172, 1.492, -13.622], [-5.102, 9.235, -13.61], [-0.282, 1.985, -13.632], [2.386, 7.326, -13.608], [-3.493, 6.839, -13.655], [-7.781, 3.879, -13.616], [-9.389, 6.276, -13.627], [-6.434, 6.553, -13.64], [-10.714, 3.586, -13.607], [-4.735, 2.451, -12.442], [-0.472, 5.391, -12.449], [-1.811, 2.7, -12.498], [0.854, 8.061, -12.454], [-2.057, 7.849, -12.48], [-3.384, 5.132, -12.488], [-7.689, 2.185, -12.428], [2.456, 5.643, -12.392], [-7.97, 7.259, -12.465], [1.114, 2.968, -12.442], [-0.215, 0.274, -12.451], [-6.627, 9.929, -12.408], [-5.001, 7.539, -12.458], [-6.333, 4.859, -12.437], [-9.307, 4.584, -12.431], [-6.251, 3.166, -11.263], [-3.293, 3.449, -11.288], [-1.993, 6.171, -11.364], [0.939, 6.372, -11.223], [-6.527, 8.183, -11.283], [-0.441, 3.689, -11.275], [-9.516, 7.915, -11.248], [-1.747, 0.98, -11.309], [-3.578, 8.523, -11.251], [-8.146, 10.625, -11.243], [-9.184, 2.89, -11.218], [-7.876, 5.606, -11.277], [-10.844, 5.277, -11.294], [-4.898, 5.85, -11.301], [-0.655, 8.79, -11.234], [-1.981, 4.932, -9.225], [-4.795, 4.002, -9.268], [-7.722, 3.99, -9.215], [0.892, 4.595, -9.246], [-5.386, 9.188, -9.128], [-1.828, 2.258, -9.214], [-8.039, 8.722, -9.195], [-9.61, 6.112, -9.127], [-2.048, 7.709, -9.055], [1.848, 7.663, -8.975], [-6.237, 6.429, -9.135], [-10.781, 3.652, -9.166], [0.934, 4.082, -6.873], [-3.95, 8.077, -7.353], [-0.098, 7.957, -7.383], [3.776, 7.868, -7.236], [-8.574, 8.031, -6.892], [-7.411, 3.977, -6.824], [-4.875, 3.999, -6.846], [-1.972, 3.609, -7.133], [0.041, 1.929, -5.802], [0.021, 6.076, -5.713], [-8.017, 6.01, -5.648], [-8.031, 10.044, -5.629], [-4.07, 1.897, -5.762], [-4.078, 6.076, -5.761], [-3.978, 9.939, -5.684], [-6.02, 10.033, -4.257], [-10.033, 6.02, -4.257], [-6.02, 2.007, -4.257], [-6.02, 6.02, -4.257], [2.007, 6.02, -4.257], [-2.007, 2.007, -4.257], [-2.007, 6.02, -4.257], [-10.033, 4.013, -2.838], [-10.033, 8.027, -2.838], [-6.02, 4.013, -2.838], [-6.02, 8.027, -2.838], [2.007, 8.027, -2.838], [-2.007, 4.013, -2.838], [-2.007, 8.027, -2.838], [-4.013, 8.027, -1.419], [-8.027, 4.013, -1.419], [0.0, 8.027, -1.419], [-4.013, 4.013, -1.419], [-8.027, 8.027, -1.419], [0.0, 0.0, -1.419], [0.0, 4.013, -1.419], [-4.013, 10.033, 0.0], [-8.027, 6.02, 0.0], [-4.013, 2.007, 0.0], [-4.013, 6.02, 0.0], [-8.027, 10.033, 0.0], [0.0, 2.007, 0.0], [0.0, 6.02, 0.0], [-2.007, 6.02, 1.419], [-6.02, 2.007, 1.419], [2.007, 6.02, 1.419], [-2.007, 2.007, 1.419], [-6.02, 6.02, 1.419], [-6.02, 10.033, 1.419], [-10.033, 6.02, 1.419], [-2.007, 8.027, 2.838], [-6.02, 4.013, 2.838], [2.007, 8.027, 2.838], [-2.007, 4.013, 2.838], [-6.02, 8.027, 2.838], [-10.033, 4.013, 2.838], [-10.033, 8.027, 2.838], [0.0, 4.013, 4.257], [0.0, 8.027, 4.257], [-8.027, 8.027, 4.257], [0.0, 0.0, 4.257], [-4.013, 4.013, 4.257], [-4.013, 8.027, 4.257], [-8.027, 4.013, 4.257], [0.016, 6.067, 5.673], [-4.009, 2.003, 5.743], [-8.066, 10.097, 5.694], [-0.006, 1.96, 5.686], [-4.024, 6.006, 5.7], [-4.032, 10.054, 5.665], [-7.987, 5.957, 5.697], [1.954, 6.692, 7.064], [-1.974, 6.032, 7.084], [-5.993, 5.268, 7.032], [-10.007, 6.079, 7.096], [-1.949, 1.438, 7.14], [-6.04, 9.977, 7.103], [-6.089, 2.655, 7.009], [2.064, 4.329, 8.117], [-1.797, 3.786, 7.957], [-6.16, 7.67, 8.001], [3.896, 6.308, 9.086], [0.067, 3.853, 9.545], [-4.282, 0.991, 9.413], [-0.743, 0.893, 9.489], [-6.869, 2.408, 9.409], [-1.903, 6.783, 9.472], [1.347, 6.86, 9.634], [-5.349, 10.813, 9.444], [-8.052, 7.713, 9.648], [-5.781, 4.912, 9.598], [-9.931, 5.366, 9.507], [-3.433, 3.615, 9.676], [-4.368, 7.688, 9.653], [-6.05, 6.711, 11.652], [-1.547, 4.581, 11.592], [0.133, 2.148, 11.604], [1.467, 4.871, 11.554], [-0.191, 7.266, 11.629], [-2.849, 1.858, 11.627], [-7.375, 4.025, 11.614], [2.799, 7.488, 11.676], [-7.626, 9.136, 11.723], [-4.667, 9.403, 11.667], [-10.354, 3.748, 11.597], [-8.949, 6.43, 11.697], [-5.78, 1.603, 11.67], [-4.464, 4.324, 11.796], [-3.126, 6.976, 11.742], [-0.071, 5.54, 12.762], [-1.412, 2.877, 12.761], [1.545, 3.149, 12.792], [1.253, 8.21, 12.827], [2.874, 5.806, 12.836], [0.194, 0.472, 12.832], [-4.363, 2.59, 12.844], [-7.562, 7.425, 12.892], [-1.691, 7.955, 12.87], [-3.026, 5.278, 12.879], [-8.911, 4.733, 12.828], [-5.988, 5.022, 12.912], [-6.211, 10.11, 12.845], [-4.634, 7.697, 12.911], [-7.3, 2.349, 12.865], [0.004, 3.854, 13.942], [1.333, 6.519, 13.989], [-1.337, 1.192, 13.985], [-9.112, 8.141, 14.006], [-10.438, 5.461, 13.992], [-7.75, 10.825, 14.019], [-2.919, 3.569, 14.019], [-1.584, 6.244, 14.017], [-4.268, 0.907, 14.023], [-7.49, 5.721, 14.022], [-6.145, 8.409, 14.037], [-8.826, 3.06, 14.004], [-4.542, 5.996, 14.07], [-5.883, 3.3, 14.048], [-3.198, 8.678, 14.051], [-9.052, 6.434, 16.261], [-7.718, 9.114, 16.263], [1.373, 4.821, 16.246], [-1.538, 4.554, 16.253], [-10.381, 3.766, 16.259], [2.726, 7.512, 16.247], [-0.201, 7.232, 16.259], [-3.143, 6.966, 16.274], [-6.102, 6.704, 16.275], [0.048, 2.158, 16.242], [-2.881, 1.879, 16.261], [-5.825, 1.614, 16.277], [-4.764, 9.389, 16.271], [-4.483, 4.28, 16.275], [-7.437, 4.021, 16.27], [-7.492, 5.726, 18.514], [-6.154, 8.402, 18.508], [-9.098, 8.133, 18.506], [0.001, 3.849, 18.508], [-8.828, 3.051, 18.514], [-7.758, 10.809, 18.506], [1.341, 6.524, 18.503], [-1.599, 6.257, 18.509], [-4.545, 5.992, 18.51], [-10.435, 5.46, 18.509], [-1.335, 1.176, 18.506], [-4.276, 0.908, 18.508], [-3.21, 8.669, 18.514], [-2.938, 3.581, 18.51], [-5.885, 3.316, 18.512], [-7.577, 7.421, 19.687], [-6.239, 10.097, 19.686], [2.86, 5.813, 19.684], [-0.082, 5.545, 19.684], [-8.914, 4.746, 19.688], [0.184, 0.463, 19.686], [1.256, 8.219, 19.684], [-1.686, 7.952, 19.686], [-4.632, 7.688, 19.687], [1.522, 3.139, 19.687], [-1.421, 2.868, 19.688], [-4.362, 2.602, 19.686], [-7.307, 2.338, 19.69], [-3.024, 5.278, 19.687], [-5.969, 5.013, 19.688], [-8.999, 6.439, 20.865], [-7.66, 9.116, 20.861], [1.437, 4.834, 20.86], [-1.505, 4.566, 20.864], [-10.337, 3.766, 20.864], [2.775, 7.506, 20.862], [-0.166, 7.239, 20.864], [-3.111, 6.973, 20.863], [-6.054, 6.709, 20.863], [0.098, 2.157, 20.865], [-2.842, 1.886, 20.862], [-5.786, 1.621, 20.861], [-4.716, 9.384, 20.865], [-4.447, 4.297, 20.864], [-7.392, 4.033, 20.868], [-7.444, 5.735, 23.107], [-6.11, 8.424, 23.108], [-9.051, 8.144, 23.116], [0.053, 3.862, 23.117], [-8.784, 3.065, 23.11], [-7.708, 10.815, 23.117], [1.389, 6.53, 23.118], [-1.559, 6.259, 23.112], [-4.498, 6.002, 23.098], [-10.393, 5.464, 23.116], [-1.287, 1.168, 23.113], [-4.24, 0.908, 23.11], [-3.174, 8.676, 23.105], [-2.881, 3.582, 23.106], [-5.844, 3.317, 23.102]]}}, {"contact_face": "(0001)", "contact_strains_percent": [6.0, -1.0], "area_angstrom2": 96.6, "formula": "Al24Ge95N36Ti75", "electron_barrier_eV": 0.47, "hole_barrier_eV": 0.18, "interface_energy_J_per_m2": -0.3, "depth_of_the_deepest_atom_whose_bonding_differs_from_the_bulks_angstrom": 4.2, "k_mesh": [4, 4, 1], "largest_force_eV_per_angstrom": 0.108, "relaxation_settled": true, "thickest_mixed_layer_angstrom": 0.6, "contact_atoms": 135, "contact_atoms_over_3.6_angstrom_from_the_semiconductors": 94, "structure_from_the_learned_potential": {"lattice_angstrom": [[4.013, 8.027, 0.0], [-8.027, 8.027, 0.0], [-2.24, -0.601, 39.904]], "species": ["Ti", "Ti", "Ti", "Ti", "Ti", "Ti", "Ti", "Ti", "Ti", "Ti", "Ti", "Ti", "N", "N", "N", "N", "N", "N", "N", "N", "N", "N", "N", "N", "Ti", "Ti", "Ti", "Ti", "Ti", "Ti", "Ti", "Ti", "Ti", "Ti", "Ti", "Ti", "Ge", "Ge", "Ge", "Ge", "Ge", "Ge", "Ge", "Ge", "Ge", "Ge", "Ti", "Ti", "Ge", "Ge", "Ge", "Ge", "Ge", "Ge", "Ge", "Ge", "Ge", "Ge", "Ge", "Ge", "Ge", "Ge", "Ge", "Ge", "Ge", "Ge", "Ge", "Ge", "Ge", "Ge", "Ge", "Ge", "Ge", "Ge", "Ge", "Ge", "Ge", "Ge", "Ge", "Ge", "Ge", "Ge", "Ge", "Ge", "Ge", "Ge", "Ge", "Ge", "Ge", "Ge", "Ge", "Ge", "Ge", "Ge", "Ge", "Ge", "Ge", "Ge", "Ge", "Ge", "Ge", "Ge", "Ge", "Ge", "Ge", "Ge", "Ge", "Ge", "Ge", "Ge", "Ge", "Ge", "Ge", "Ge", "Ge", "Ge", "Ge", "Ge", "Ge", "Ge", "Ge", "Ge", "Ti", "Ge", "Ge", "Ge", "Ge", "Ge", "Ge", "Ge", "Ge", "Ge", "Ge", "Ge", "Ti", "Ti", "Ti", "Ti", "Ti", "Ti", "Ti", "Ti", "Ti", "Ti", "Ti", "Ti", "N", "N", "N", "N", "N", "N", "N", "N", "N", "N", "N", "N", "Ti", "Ti", "Ti", "Ti", "Ti", "Ti", "Ti", "Ti", "Ti", "Ti", "Ti", "Ti", "Al", "Al", "Al", "Al", "Al", "Al", "Al", "Al", "Al", "Al", "Al", "Al", "Ti", "Ti", "Ti", "Ti", "Ti", "Ti", "Ti", "Ti", "Ti", "Ti", "Ti", "Ti", "N", "N", "N", "N", "N", "N", "N", "N", "N", "N", "N", "N", "Ti", "Ti", "Ti", "Ti", "Ti", "Ti", "Ti", "Ti", "Ti", "Ti", "Ti", "Ti", "Al", "Al", "Al", "Al", "Al", "Al", "Al", "Al", "Al", "Al", "Al", "Al"], "cartesian_positions_angstrom": [[-3.232, 7.68, -15.18], [-0.209, 7.676, -15.156], [-1.895, 10.377, -15.161], [-4.571, 5.003, -15.157], [-1.551, 4.999, -15.14], [1.122, 10.367, -15.141], [-6.262, 7.679, -15.125], [-4.912, 10.378, -15.121], [0.119, 2.337, -15.109], [2.799, 7.682, -15.109], [-3.578, 13.046, -15.106], [1.461, 5.002, -15.094], [-1.771, 8.565, -14.065], [-4.792, 8.582, -14.034], [-3.099, 5.896, -14.04], [1.22, 8.591, -14.01], [-0.106, 5.902, -14.001], [-0.432, 11.252, -14.01], [-2.121, 13.929, -13.989], [-3.452, 11.271, -13.987], [-1.449, 3.234, -13.975], [0.221, 0.555, -13.954], [1.569, 3.234, -13.943], [2.901, 5.91, -13.944], [-4.633, 6.796, -12.926], [-3.302, 9.439, -12.93], [-6.33, 9.462, -12.851], [-1.668, 6.81, -12.885], [-0.366, 9.463, -12.891], [-1.963, 12.146, -12.873], [1.314, 6.837, -12.845], [-1.363, 1.457, -12.831], [-0.015, 4.135, -12.818], [-3.013, 4.131, -12.84], [-4.985, 12.153, -12.777], [-3.68, 14.828, -12.756], [-4.577, 10.271, -10.882], [-0.039, 2.359, -10.823], [-6.032, 7.457, -10.813], [0.918, 10.335, -10.807], [2.63, 7.771, -10.75], [-4.397, 5.199, -10.765], [-3.528, 13.076, -10.768], [1.176, 5.294, -10.66], [-1.524, 5.324, -10.67], [-1.857, 10.051, -10.676], [-3.241, 7.615, -10.544], [-0.157, 7.786, -10.355], [-6.27, 10.241, -9.175], [-2.01, 11.992, -9.0], [-1.971, 3.53, -8.739], [2.071, 8.778, -8.504], [-1.936, 8.013, -8.443], [-6.06, 7.971, -8.379], [1.92, 4.478, -8.367], [-0.012, 12.002, -7.305], [-3.92, 12.087, -7.22], [0.084, 8.048, -7.112], [-3.968, 8.01, -7.07], [-0.107, 4.041, -7.065], [3.931, 7.974, -7.03], [0.023, 2.006, -5.659], [-0.021, 6.034, -5.665], [-0.009, 10.092, -5.717], [-3.996, 5.935, -5.732], [-4.02, 10.091, -5.712], [-4.007, 13.987, -5.658], [-6.02, 6.02, -4.257], [-6.02, 10.033, -4.257], [2.007, 6.02, -4.257], [-2.007, 2.007, -4.257], [-2.007, 6.02, -4.257], [-2.007, 10.033, -4.257], [-6.02, 8.027, -2.838], [-6.02, 12.04, -2.838], [2.007, 8.027, -2.838], [-2.007, 4.013, -2.838], [-2.007, 8.027, -2.838], [-2.007, 12.04, -2.838], [-4.013, 4.013, -1.419], [-4.013, 8.027, -1.419], [-4.013, 12.04, -1.419], [-8.027, 8.027, -1.419], [0.0, 4.013, -1.419], [0.0, 8.027, -1.419], [-4.013, 6.02, 0.0], [-4.013, 10.033, 0.0], [-4.013, 14.047, 0.0], [0.0, 2.007, 0.0], [0.0, 6.02, 0.0], [0.0, 10.033, 0.0], [-2.007, 2.007, 1.419], [-2.007, 6.02, 1.419], [-2.007, 10.033, 1.419], [-6.02, 6.02, 1.419], [-6.02, 10.033, 1.419], [2.007, 6.02, 1.419], [-2.007, 4.013, 2.838], [-2.007, 8.027, 2.838], [-2.007, 12.04, 2.838], [-6.02, 8.027, 2.838], [-6.02, 12.04, 2.838], [2.007, 8.027, 2.838], [-8.027, 8.027, 4.257], [0.0, 4.013, 4.257], [0.0, 8.027, 4.257], [-4.013, 4.013, 4.257], [-4.013, 8.027, 4.257], [-4.013, 12.04, 4.257], [-0.129, 1.961, 5.735], [-0.046, 6.014, 5.665], [-0.008, 10.047, 5.759], [-4.006, 6.04, 5.803], [-3.956, 10.011, 5.64], [-3.919, 14.063, 5.638], [-5.995, 9.578, 6.912], [2.042, 6.014, 6.927], [-2.048, 13.242, 7.051], [-5.868, 11.809, 7.821], [-1.914, 5.447, 7.185], [-2.039, 10.488, 7.215], [1.905, 9.814, 7.47], [-3.95, 6.227, 8.865], [-2.294, 3.654, 9.16], [-0.438, 0.81, 9.271], [-2.726, 8.732, 9.181], [-5.406, 8.662, 9.21], [0.299, 8.743, 9.252], [-4.006, 11.484, 9.358], [-1.141, 6.465, 9.31], [-1.088, 11.679, 9.334], [-2.74, 14.159, 9.294], [0.414, 3.491, 9.434], [2.054, 6.629, 9.291], [-7.133, 9.733, 11.34], [-1.108, 9.765, 11.341], [-0.829, 4.449, 11.403], [-4.418, 15.109, 11.318], [1.882, 9.743, 11.404], [-5.817, 12.446, 11.319], [-3.765, 4.419, 11.392], [0.519, 7.092, 11.37], [-2.764, 12.44, 11.388], [-4.124, 9.772, 11.375], [-5.425, 7.062, 11.376], [-2.496, 7.103, 11.415], [-0.671, 2.628, 12.505], [0.332, 10.656, 12.517], [2.01, 7.974, 12.496], [0.663, 5.309, 12.502], [-4.351, 13.332, 12.482], [-5.69, 10.667, 12.484], [-2.67, 10.66, 12.511], [-7.013, 7.973, 12.502], [-1.019, 7.996, 12.532], [-2.352, 5.325, 12.558], [-1.324, 13.329, 12.538], [-4.02, 7.998, 12.548], [0.786, 3.524, 13.628], [-0.55, 0.845, 13.639], [-2.227, 3.516, 13.667], [2.128, 6.202, 13.624], [0.449, 8.877, 13.66], [-1.216, 11.544, 13.66], [-0.886, 6.211, 13.671], [-4.243, 11.562, 13.638], [-2.9, 14.228, 13.649], [-2.558, 8.892, 13.665], [-5.577, 8.884, 13.645], [-3.903, 6.205, 13.68], [-4.114, 9.791, 15.864], [-2.429, 7.112, 15.874], [-0.752, 4.422, 15.865], [-7.117, 9.78, 15.859], [-5.457, 7.114, 15.868], [-3.769, 4.422, 15.872], [1.922, 9.772, 15.866], [-4.442, 15.128, 15.858], [-2.775, 12.458, 15.863], [-1.091, 9.783, 15.87], [0.59, 7.101, 15.864], [-5.777, 12.458, 15.855], [-4.238, 11.553, 18.078], [-2.566, 8.877, 18.079], [-0.891, 6.199, 18.075], [0.781, 3.524, 18.077], [-5.576, 8.878, 18.08], [-3.904, 6.201, 18.078], [-2.229, 3.523, 18.074], [-0.557, 0.848, 18.076], [-2.9, 14.228, 18.079], [-1.228, 11.552, 18.079], [0.447, 8.874, 18.076], [2.119, 6.2, 18.078], [-5.693, 10.659, 19.211], [-4.019, 7.983, 19.212], [-2.347, 5.306, 19.207], [-0.675, 2.631, 19.207], [-7.03, 7.983, 19.212], [-1.344, 13.334, 19.211], [0.329, 10.657, 19.208], [2.001, 7.982, 19.208], [-4.355, 13.335, 19.211], [-2.682, 10.658, 19.211], [-1.009, 7.982, 19.209], [0.663, 5.307, 19.207], [-4.136, 9.764, 20.343], [-2.46, 7.084, 20.341], [-0.79, 4.409, 20.337], [-7.148, 9.764, 20.341], [-5.473, 7.087, 20.343], [-3.798, 4.407, 20.339], [1.885, 9.761, 20.34], [-4.472, 15.115, 20.341], [-2.798, 12.438, 20.342], [-1.123, 9.76, 20.34], [0.547, 7.085, 20.339], [-5.81, 12.439, 20.339], [-4.277, 11.55, 22.552], [-2.586, 8.865, 22.548], [-0.898, 6.172, 22.561], [0.745, 3.523, 22.566], [-5.614, 8.881, 22.548], [-3.918, 6.171, 22.545], [-2.241, 3.503, 22.564], [-0.595, 0.845, 22.564], [-2.944, 14.213, 22.547], [-1.248, 11.532, 22.55], [0.432, 8.858, 22.564], [2.082, 6.191, 22.564]]}, "structure_relaxed_in_r2scan": {"lattice_angstrom": [[4.013, 8.027, 0.0], [-8.027, 8.027, 0.0], [-2.2, -0.623, 39.902]], "species": ["Ti", "Ti", "Ti", "Ti", "Ti", "Ti", "Ti", "Ti", "Ti", "Ti", "Ti", "Ti", "N", "N", "N", "N", "N", "N", "N", "N", "N", "N", "N", "N", "Ti", "Ti", "Ti", "Ti", "Ti", "Ti", "Ti", "Ti", "Ti", "Ti", "Ti", "Ti", "Ge", "Ge", "Ge", "Ge", "Ge", "Ge", "Ge", "Ge", "Ge", "Ge", "Ti", "Ti", "Ge", "Ge", "Ge", "Ge", "Ge", "Ge", "Ge", "Ge", "Ge", "Ge", "Ge", "Ge", "Ge", "Ge", "Ge", "Ge", "Ge", "Ge", "Ge", "Ge", "Ge", "Ge", "Ge", "Ge", "Ge", "Ge", "Ge", "Ge", "Ge", "Ge", "Ge", "Ge", "Ge", "Ge", "Ge", "Ge", "Ge", "Ge", "Ge", "Ge", "Ge", "Ge", "Ge", "Ge", "Ge", "Ge", "Ge", "Ge", "Ge", "Ge", "Ge", "Ge", "Ge", "Ge", "Ge", "Ge", "Ge", "Ge", "Ge", "Ge", "Ge", "Ge", "Ge", "Ge", "Ge", "Ge", "Ge", "Ge", "Ge", "Ge", "Ge", "Ge", "Ge", "Ge", "Ti", "Ge", "Ge", "Ge", "Ge", "Ge", "Ge", "Ge", "Ge", "Ge", "Ge", "Ge", "Ti", "Ti", "Ti", "Ti", "Ti", "Ti", "Ti", "Ti", "Ti", "Ti", "Ti", "Ti", "N", "N", "N", "N", "N", "N", "N", "N", "N", "N", "N", "N", "Ti", "Ti", "Ti", "Ti", "Ti", "Ti", "Ti", "Ti", "Ti", "Ti", "Ti", "Ti", "Al", "Al", "Al", "Al", "Al", "Al", "Al", "Al", "Al", "Al", "Al", "Al", "Ti", "Ti", "Ti", "Ti", "Ti", "Ti", "Ti", "Ti", "Ti", "Ti", "Ti", "Ti", "N", "N", "N", "N", "N", "N", "N", "N", "N", "N", "N", "N", "Ti", "Ti", "Ti", "Ti", "Ti", "Ti", "Ti", "Ti", "Ti", "Ti", "Ti", "Ti", "Al", "Al", "Al", "Al", "Al", "Al", "Al", "Al", "Al", "Al", "Al", "Al"], "cartesian_positions_angstrom": [[-3.272, 7.704, -15.165], [-0.246, 7.694, -15.138], [-1.929, 10.4, -15.154], [-4.6, 5.022, -15.145], [-1.584, 5.029, -15.127], [1.094, 10.384, -15.124], [-6.29, 7.701, -15.111], [-4.951, 10.397, -15.108], [0.091, 2.356, -15.094], [2.768, 7.7, -15.088], [-3.617, 13.068, -15.087], [1.42, 5.03, -15.078], [-1.804, 8.586, -14.044], [-4.821, 8.594, -13.999], [-3.146, 5.919, -14.01], [1.186, 8.61, -13.985], [-0.144, 5.93, -13.967], [-0.465, 11.268, -13.988], [-2.155, 13.94, -13.971], [-3.486, 11.281, -13.973], [-1.473, 3.258, -13.968], [0.189, 0.576, -13.927], [1.529, 3.255, -13.926], [2.866, 5.935, -13.924], [-4.66, 6.81, -12.89], [-3.32, 9.437, -12.913], [-6.345, 9.48, -12.822], [-1.708, 6.856, -12.853], [-0.391, 9.463, -12.875], [-1.995, 12.146, -12.867], [1.264, 6.874, -12.815], [-1.388, 1.501, -12.817], [-0.034, 4.171, -12.798], [-3.035, 4.151, -12.844], [-5.01, 12.177, -12.773], [-3.719, 14.844, -12.736], [-4.543, 10.34, -10.883], [-0.022, 2.398, -10.829], [-6.102, 7.476, -10.794], [0.889, 10.407, -10.791], [2.54, 7.92, -10.716], [-4.421, 5.183, -10.768], [-3.559, 13.108, -10.717], [1.175, 5.296, -10.652], [-1.632, 5.35, -10.644], [-1.855, 9.994, -10.651], [-3.335, 7.662, -10.485], [-0.23, 7.763, -10.377], [-6.241, 10.263, -9.195], [-1.984, 11.953, -8.989], [-1.97, 3.496, -8.688], [2.142, 8.789, -8.404], [-1.919, 7.884, -8.406], [-6.027, 8.012, -8.388], [1.912, 4.489, -8.369], [-0.012, 11.981, -7.291], [-3.909, 12.069, -7.23], [0.113, 8.043, -7.1], [-3.952, 7.998, -7.044], [-0.11, 4.045, -7.06], [3.983, 7.939, -7.004], [0.031, 2.001, -5.662], [-0.017, 6.033, -5.657], [-0.018, 10.075, -5.698], [-4.0, 5.919, -5.724], [-4.023, 10.084, -5.703], [-4.0, 13.961, -5.647], [-6.02, 6.02, -4.257], [-6.02, 10.033, -4.257], [2.007, 6.02, -4.257], [-2.007, 2.007, -4.257], [-2.007, 6.02, -4.257], [-2.007, 10.033, -4.257], [-6.02, 8.027, -2.838], [-6.02, 12.04, -2.838], [2.007, 8.027, -2.838], [-2.007, 4.013, -2.838], [-2.007, 8.027, -2.838], [-2.007, 12.04, -2.838], [-4.013, 4.013, -1.419], [-4.013, 8.027, -1.419], [-4.013, 12.04, -1.419], [-8.027, 8.027, -1.419], [0.0, 4.013, -1.419], [0.0, 8.027, -1.419], [-4.013, 6.02, 0.0], [-4.013, 10.033, 0.0], [-4.013, 14.047, 0.0], [0.0, 2.007, 0.0], [0.0, 6.02, 0.0], [0.0, 10.033, 0.0], [-2.007, 2.007, 1.419], [-2.007, 6.02, 1.419], [-2.007, 10.033, 1.419], [-6.02, 6.02, 1.419], [-6.02, 10.033, 1.419], [2.007, 6.02, 1.419], [-2.007, 4.013, 2.838], [-2.007, 8.027, 2.838], [-2.007, 12.04, 2.838], [-6.02, 8.027, 2.838], [-6.02, 12.04, 2.838], [2.007, 8.027, 2.838], [-8.027, 8.027, 4.257], [0.0, 4.013, 4.257], [0.0, 8.027, 4.257], [-4.013, 4.013, 4.257], [-4.013, 8.027, 4.257], [-4.013, 12.04, 4.257], [-0.136, 1.962, 5.74], [-0.028, 6.004, 5.653], [0.001, 10.065, 5.75], [-3.994, 6.056, 5.787], [-3.954, 10.007, 5.653], [-3.966, 14.077, 5.613], [-5.989, 9.548, 6.916], [2.032, 5.984, 6.954], [-2.073, 13.298, 6.942], [-5.902, 11.774, 7.807], [-1.907, 5.517, 7.17], [-2.031, 10.705, 7.096], [1.907, 9.87, 7.44], [-3.921, 6.154, 8.859], [-2.271, 3.672, 9.173], [-0.512, 0.844, 9.291], [-2.763, 8.7, 9.236], [-5.519, 8.663, 9.238], [0.305, 8.784, 9.252], [-4.048, 11.493, 9.362], [-1.157, 6.512, 9.321], [-1.075, 11.52, 9.314], [-2.654, 14.027, 9.263], [0.4, 3.476, 9.429], [2.093, 6.54, 9.315], [-7.142, 9.729, 11.348], [-1.124, 9.73, 11.363], [-0.828, 4.446, 11.399], [-4.39, 15.085, 11.298], [1.873, 9.732, 11.413], [-5.812, 12.423, 11.324], [-3.758, 4.428, 11.364], [0.525, 7.074, 11.35], [-2.752, 12.408, 11.375], [-4.13, 9.741, 11.366], [-5.41, 7.03, 11.358], [-2.513, 7.069, 11.44], [-0.667, 2.618, 12.504], [0.333, 10.647, 12.503], [2.019, 7.958, 12.489], [0.674, 5.296, 12.496], [-4.331, 13.312, 12.472], [-5.678, 10.652, 12.49], [-2.672, 10.642, 12.512], [-7.004, 7.957, 12.494], [-1.007, 7.97, 12.534], [-2.346, 5.302, 12.558], [-1.313, 13.309, 12.529], [-4.019, 7.978, 12.542], [0.791, 3.514, 13.634], [-0.538, 0.829, 13.637], [-2.219, 3.499, 13.673], [2.137, 6.191, 13.622], [0.449, 8.859, 13.659], [-1.21, 11.533, 13.654], [-0.872, 6.192, 13.674], [-4.238, 11.547, 13.638], [-2.896, 14.213, 13.64], [-2.562, 8.877, 13.678], [-5.57, 8.867, 13.643], [-3.9, 6.187, 13.68], [-4.073, 9.803, 15.865], [-2.384, 7.119, 15.874], [-0.708, 4.433, 15.867], [-7.07, 9.787, 15.858], [-5.411, 7.125, 15.867], [-3.725, 4.437, 15.872], [1.97, 9.78, 15.862], [-4.394, 15.137, 15.855], [-2.724, 12.467, 15.862], [-1.046, 9.792, 15.868], [0.635, 7.11, 15.862], [-5.735, 12.471, 15.854], [-4.233, 11.549, 18.077], [-2.562, 8.873, 18.074], [-0.885, 6.194, 18.076], [0.785, 3.518, 18.074], [-5.569, 8.874, 18.079], [-3.898, 6.197, 18.08], [-2.223, 3.515, 18.072], [-0.552, 0.844, 18.075], [-2.896, 14.223, 18.077], [-1.223, 11.547, 18.08], [0.452, 8.87, 18.075], [2.124, 6.193, 18.075], [-5.684, 10.654, 19.219], [-4.01, 7.978, 19.222], [-2.338, 5.298, 19.214], [-0.666, 2.624, 19.216], [-7.021, 7.978, 19.218], [-1.336, 13.327, 19.218], [0.34, 10.65, 19.216], [2.011, 7.975, 19.215], [-4.346, 13.329, 19.221], [-2.674, 10.652, 19.218], [-0.999, 7.976, 19.217], [0.672, 5.3, 19.218], [-4.124, 9.761, 20.362], [-2.448, 7.079, 20.358], [-0.781, 4.403, 20.356], [-7.136, 9.76, 20.363], [-5.464, 7.082, 20.36], [-3.786, 4.401, 20.358], [1.898, 9.757, 20.36], [-4.46, 15.111, 20.363], [-2.786, 12.432, 20.362], [-1.111, 9.754, 20.357], [0.56, 7.082, 20.359], [-5.798, 12.434, 20.359], [-4.312, 11.526, 22.568], [-2.616, 8.832, 22.562], [-0.933, 6.147, 22.577], [0.71, 3.498, 22.581], [-5.644, 8.845, 22.561], [-3.953, 6.149, 22.56], [-2.274, 3.481, 22.58], [-0.619, 0.813, 22.58], [-2.968, 14.188, 22.565], [-1.28, 11.506, 22.565], [0.399, 8.829, 22.58], [2.055, 6.162, 22.58]]}}], "notes_on_the_results": {"notes": ["the chemical potentials given are in the middle of the range that the two crystals allow; the search could add or remove atoms at those, as if from a reservoir, and the interface energy includes what that gained; had the two crystals been their only source, with pure elements left over, the same cells would give about 1.8 J/m², or less if those elements reacted in turn"]}, "run_times": ["structure search with the learned potential PET-MAD, 2 runs (230 to 271 atoms): 1,064 to 1,268 s each on 16 vCPUs (AMD EPYC).", "r²SCAN relaxation in our DFT code, 2 runs (230 to 271 atoms): 221 to 1,054 s each on 60 vCPUs (AMD EPYC).", "r²SCAN single point in our DFT code (271 atoms): 515 s on 60 vCPUs (AMD EPYC).", "r²SCAN single point in our DFT code (230 atoms): 467 s on 60 vCPUs (AMD EPYC)."]}